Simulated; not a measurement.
{"formula": "PdPoI2", "space_group": "P2_1/m", "property": "orbital make-up of the electronic states", "method": {"name": "r²SCAN+rVV10, with Löwdin's projections of the states", "program": "our DFT code", "known_error": "In our tests on 61 crystals, our DFT code and VASP agreed within 0.05 eV on a centre and 1 point on a share nine times in ten, but another choice of orbitals often changes a share by 10 to 60% of itself, and typically moves a centre by 0.1 eV, or by 0.3 for an early metal's d and 0.7 for a metal's p."}, "notes": ["Our DFT code projects the states on free atoms' orbitals, made orthogonal by Löwdin's method, and our own script averages over energy, so counts and shares are approximate.", "A shell's centre is the mean energy of the middle 80% of its filled states, over all its element's atoms, and its marks are the means around their 10% and 90% points. Its count includes its share of the bonds, so a formally empty shell has one too.", "Energies are from the valence-band top, and states are counted down to −12 eV, or −17 for Po 6p and I 5p. A shell may have gaps between its marks, so its centre is a mean and needn't be a level. Weight in a distant band can pull a mark far out, and the centre too.", "The shares of the highest filled and the lowest empty state are means over any states that are degenerate with them. Those within 0.3 eV can differ, since a flatter band nearby can outweigh that state.", "The rest of the states lies in shells that aren't named, such as most elements' outer s, or in no orbital, as between the atoms. Most metals' empty p shells aren't projected on, so their neighbours' counts and shares take in part of that weight.", "These states are calculated without spin–orbit coupling, which would split I 5p and Po 6p, and could mix or swap the make-up of the band edges.", "The remaining notes are on the crystal's structure and ground state.", "Nearly all the compounds of Po from which the hull is built are copies of like elements' compounds, so a missing competing phase is likelier than usual.", "Without spin–orbit coupling, the gap in r²SCAN+rVV10 of a compound of Pb, Bi or Po can be far wider than the real one, as it is in PbTe and Bi₂Te₃.", "With spin–orbit coupling a gap in r²SCAN+rVV10 is usually too narrow, so it needn't be nearer the real one than the gap without."], "structure": {"cell": {"a": 7.072, "b": 4.113, "c": 9.386, "beta": 110.78}, "sites": [["Pd", "2e", 0.2475, 0.25, 0.479], ["Po", "2e", 0.8413, 0.25, 0.3515], ["I", "2e", 0.2107, 0.25, 0.9193], ["I", "2e", 0.6438, 0.25, 0.6864]], "relaxed_in": "r²SCAN+rVV10", "starting_structure": "a guess, made by putting other elements into another crystal's structure, with its cell estimated from like compounds, by learned potentials and a fit to DFT's volumes"}, "values": {"filled_shells": {"Pd 4d": {"electrons_per_atom": 9.1, "centre_eV": -3.28, "lower_mark_eV": -4.8, "upper_mark_eV": -1.8}, "Po 6p": {"electrons_per_atom": 3.6, "centre_eV": -3.9, "lower_mark_eV": -6.0, "upper_mark_eV": -1.3}, "I 5p": {"electrons_per_atom": 5.2, "centre_eV": -2.62, "lower_mark_eV": -4.9, "upper_mark_eV": -1.0}}, "shares_within_0.3_eV_of_the_valence_band_top_percent": {"I 5p": 66, "Pd 4d": 16, "Po 6p": 11, "the rest": 7}, "shares_within_0.3_eV_of_the_conduction_band_bottom_percent": {"Po 6p": 42, "I 5p": 28, "Pd 4d": 25, "the rest": 5}, "shares_of_the_highest_filled_state_percent": {"I 5p": 69, "Pd 4d": 17, "Po 6p": 7, "the rest": 7}, "shares_of_the_lowest_empty_state_percent": {"Po 6p": 43, "Pd 4d": 30, "I 5p": 22, "the rest": 5}}, "ground_state": {"method": "r²SCAN+rVV10", "program": "our DFT code", "energy_above_hull_meV_per_atom": 0, "magnetic_order": "none"}, "notes_on_the_results": {"notes": ["The remaining notes are on the crystal's structure and ground state.", "The crystal's relaxation began in space group P-1 with 8 atoms in the primitive cell, and ended within 0.03 Å of the higher symmetry of space group P2_1/m."]}, "run_times": {"this_property": ["Our DFT code, r²SCAN+rVV10 single point with density of states (8 atoms, 140 k-points, 882-point k-mesh for the density of states): 2.3 min on 16 vCPUs (Intel Xeon)."]}}